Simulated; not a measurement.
{"title": "On LaF₃(0001), SiCl₂(CH₃)₂ hands one Cl to one La atom, and leaves with one of the surface's halogen atoms", "sort": "barrier of a ligand exchange", "process": "A model of a step in thermal atomic layer etching. Materials and reagents are varied systematically, so this pair needn't be a known or workable etch.", "equation": "F* + SiCl₂(CH₃)₂ → Cl* + SiFCl(CH₃)₂", "notation": "A star marks what is bound to the surface. Each gas is the one written molecule, though some would condense or form dimers, as those of Al and Ga do strongly.", "surface": "LaF₃(0001). The reacting atom is one of the top La atoms, chosen for its low coordination. It starts with 9 F as neighbours, of which no F is terminal. Only paths that hand the ligand to that atom were searched.", "series": [{"series": "On fluorides and fluorinated surfaces, SiCl₂(CH₃)₂ hands one Cl to a metal atom, and leaves with one of the surface's halogen atoms", "what_changes": "the surface", "here": "LaF₃(0001)"}, {"series": "On LaF₃(0001), a reagent hands one Cl to one La atom, and leaves with one of the surface's halogen atoms", "what_changes": "the reagent", "here": "SiCl₂(CH₃)₂"}, {"series": "On LaF₃(0001), a compound of Si hands one Cl to one La atom, and leaves with one of the surface's halogen atoms", "what_changes": "the ligands that stay", "here": "SiCl₂(CH₃)₂"}], "method": {"slab": "The slab was cut from the crystal, at r²SCAN+rVV10's lattice, as a stoichiometric and nonpolar one whose ending the learned potential PET-MAD chose. Both its sides were relaxed in r²SCAN+rVV10 before its lowest atoms were held. For this record DFT relaxed all but the 24 held atoms of the slab's 108 (La₂₇F₈₁), in a periodic cell of 12.39 by 12.39 Å at 60° (1.33 nm²) that is 27.5 Å high.", "dft": "Plane-wave PAW DFT, with a cutoff of 570 eV (around which the plane waves fade out), the Γ point alone, Gaussian smearing of 0.02 eV and a dipole correction. Each gas is one molecule in a box, at the same cutoff. Structures were converged on r²SCAN+rVV10's own forces, to 0.03 eV/Å unless a doubt says otherwise, by our optimiser, in which a learned potential only chooses the next point. Each energy is then a single point with a search for lower electronic states, magnetic ones included. The values in HSE06-D3(BJ), rev-vdW-DF2, RPBE and ωB97M-V are such single points on r²SCAN+rVV10's structures, and not those methods' own minima or saddles. RPBE has no dispersion term, so can put a state that dispersion binds, as it does a large adsorbed molecule, far too high.", "search": "Paths were searched with the potential PET-MAD (PET-MAD-S 1.6, learned from r²SCAN without spin), with D3(BJ) added. From 32 choices of reacting atoms it relaxed 212 poses with the bonds half made, tried to climb from 42 of them to saddles, and drove the bonds from 20 other starts, and found 32 paths, repeats included. The choices were of these sorts: Si goes to a bridging F of the same La atom; Si goes to a bridging F that isn't bonded to that La atom. 6 of the lowest paths were then tried in the DFT run that was kept. Each saddle has a negative curvature in DFT, and was followed down on both sides. A lower path, or another reaction altogether, may exist. Any barrier between the gas and the path's start wasn't searched for in DFT. Where a path's products lie above its saddle, it was ranked mostly by their energy in the potential. The chosen path began with the reagent's centre already on the anion, so DFT also sought the way there, by drawing that bond apart. The given path starts with the steps that it found. The potential also searched for deeper bound states, from about 30 starts in which the ligand had already passed. In r²SCAN+rVV10, none had a rise to the products over 0.1 eV above the path's largest.", "zero_point_terms": "They are harmonic, from the vibrations of 15 atoms at and around the reacting bonds, with all the others held.", "warnings": "The optimiser's points go through the program's interface for dynamics, which can warn of a trajectory's energy whenever the search jumps to an unrelated structure. A real change of electronic state at a given structure shows against its single point, and is then listed as a doubt."}, "known_errors": ["This sort missed our check against the temperatures at which chlorosilanes begin to exchange Cl for F on fluoride powders, which tests only an order. Over 14 cases, the path's highest point over the free reagent in r²SCAN+rVV10 put 16 of 22 like pairs (73%) in the measured order, where the mark was 75% and chance gives 50%. No other reagent or sort of surface was tested. Si(CH₃)₄, which doesn't react, lay above SiCl₄ on 5 of the 5 fluorides that have both values, where the mark was 5 of 6. No single step's measured barrier was found.", "A search with twice the effort and another seed led DFT to a highest saddle or a product over 0.1 eV lower in 8 of 28 repeated cases (by up to 1.19 eV), and to another sort of outcome in 3. On bare oxides alone, it found a lower one in 4 of 7. A finer k-mesh changed 14 cases' energies by 0.003 eV on average (0.4% of their mean size), and by at most 0.01.", "Molecules and crystals passed our check of the changes between like cases, against measured or tabulated enthalpies, which include the vibrations that these energies lack. r²SCAN+rVV10's mean errors, with their shares of the enthalpies' mean size, were 0.17 eV (5%) for 19 sublimations of halides, 0.10 eV (9%) for 13 gaseous dimers and adducts, 0.31 eV (33%) for 9 gas reactions that each exchange two to four F for Cl (half of it from InF₃ alone) and 0.33 eV (35%) for 4 reactions that form gaseous acetylacetonates. In the first two groups its values mostly lie above the enthalpies. On r²SCAN+rVV10's structures the four shares were 4, 8, 50 and 52% in HSE06-D3(BJ); 11, 10, 39 and 46% in rev-vdW-DF2; 43, 42, 41 and 53% in RPBE; 4, 5, 35 and 24% in ωB97M-V.", "Energies are electronic ones, extrapolated to no smearing, with no zero-point, thermal or entropy terms and no spin–orbit coupling. They hold for this slab and coverage, and the slab's size wasn't varied for this case."], "doubts": ["Some of these results are doubtful; see the notes after them."], "reacting_bonds": {"site_and_mechanism": "Si goes to a bridging F that isn't bonded to that La atom", "bonds_to_form": ["Cl111–La27", "Si109–F97"], "bonds_to_break": ["Si109–Cl111"]}, "outcome": "Two saddles were found on the path. The step's largest rise is from the path's end to the products apart.", "values": [{"quantity": "barrier", "definition": "The energy of saddle 1 less that of the path's start. It's the path's largest rise from a minimum to a later saddle.", "eV": {"r²SCAN+rVV10": 0.63, "HSE06-D3(BJ)": 0.65, "rev-vdW-DF2": 0.64, "RPBE": 0.89, "ωB97M-V": 0.61}, "agreement": "The slab's 4 methods with dispersion span 0.04 eV, or 6% of r²SCAN+rVV10's value.", "zero_point_term_to_add_eV": {"r²SCAN+rVV10": 0.0}}, {"quantity": "saddle's energy from the gas", "definition": "The energy of saddle 1 less that of the reactants apart. It's negative where the saddle lies below the gas's level.", "eV": {"r²SCAN+rVV10": -0.06, "HSE06-D3(BJ)": -0.13, "rev-vdW-DF2": 0.09, "RPBE": 1.16, "ωB97M-V": -0.1}, "agreement": "The slab's 4 methods with dispersion disagree on the sign, and span 0.22 eV. RPBE, without dispersion, has the opposite sign to r²SCAN+rVV10.", "zero_point_term_to_add_eV": {"r²SCAN+rVV10": 0.02}}, {"quantity": "reverse barrier", "definition": "The energy of saddle 1 less that of the path's end. It's the largest such rise on the way back from the path's end.", "eV": {"r²SCAN+rVV10": 1.32, "HSE06-D3(BJ)": 1.34, "rev-vdW-DF2": 1.21, "RPBE": 1.3, "ωB97M-V": 1.35}, "agreement": "The slab's 4 methods with dispersion span 0.14 eV, or 11% of r²SCAN+rVV10's value.", "zero_point_term_to_add_eV": {"r²SCAN+rVV10": -0.02}}, {"quantity": "largest rise", "definition": "Each method's own largest rise from one state to a later one, between the reactants and the products, among the states that it calculated. In r²SCAN+rVV10 it's from the path's end to the products apart.", "eV": {"r²SCAN+rVV10": 0.8, "HSE06-D3(BJ)": 0.86, "rev-vdW-DF2": 0.65, "RPBE": 1.16, "ωB97M-V": 0.83}, "agreement": "The slab's 4 methods with dispersion span 0.21 eV, or 26% of r²SCAN+rVV10's value.", "zero_point_term_to_add_eV": {"r²SCAN+rVV10": -0.03}}, {"quantity": "adsorption energy", "definition": "The energy of the path's start less that of the reactants apart. It's negative where the gas binds, before it reacts. Only places near the reacting sites were searched.", "eV": {"r²SCAN+rVV10": -0.68, "HSE06-D3(BJ)": -0.78, "rev-vdW-DF2": -0.55, "RPBE": 0.27, "ωB97M-V": -0.71}, "agreement": "The slab's 4 methods with dispersion agree on the sign, and span 0.23 eV, or 34% of r²SCAN+rVV10's value. RPBE, without dispersion, has the opposite sign to r²SCAN+rVV10.", "zero_point_term_to_add_eV": {"r²SCAN+rVV10": 0.02}}, {"quantity": "reaction energy", "definition": "The energy of the products apart less that of the reactants apart. It's negative where the step releases energy. The surface after was relaxed from this path's end, and may not be in its lowest form.", "eV": {"r²SCAN+rVV10": -0.57, "HSE06-D3(BJ)": -0.62, "rev-vdW-DF2": -0.48, "RPBE": -0.3, "ωB97M-V": -0.62}, "agreement": "The slab's 4 methods with dispersion agree on the sign, and span 0.14 eV, or 25% of r²SCAN+rVV10's value. RPBE, without dispersion, has the same sign as r²SCAN+rVV10.", "zero_point_term_to_add_eV": {"r²SCAN+rVV10": 0.01}}, {"quantity": "reaction energy before anything leaves", "definition": "The energy of the path's end less that of the reactants apart.", "eV": {"r²SCAN+rVV10": -1.37, "HSE06-D3(BJ)": -1.47, "rev-vdW-DF2": -1.12, "RPBE": -0.14, "ωB97M-V": -1.45}, "agreement": "The slab's 4 methods with dispersion agree on the sign, and span 0.35 eV, or 26% of r²SCAN+rVV10's value. RPBE, without dispersion, has the same sign as r²SCAN+rVV10.", "zero_point_term_to_add_eV": {"r²SCAN+rVV10": 0.04}}, {"quantity": "desorption energy of what leaves", "definition": "The energy of the products apart less that of the path's end. It includes the surface's relaxation afterwards, and no barrier to it was searched for.", "eV": {"r²SCAN+rVV10": 0.8, "HSE06-D3(BJ)": 0.86, "rev-vdW-DF2": 0.65, "RPBE": -0.16, "ωB97M-V": 0.83}, "agreement": "The slab's 4 methods with dispersion agree on the sign, and span 0.21 eV, or 26% of r²SCAN+rVV10's value. RPBE, without dispersion, has the opposite sign to r²SCAN+rVV10.", "zero_point_term_to_add_eV": {"r²SCAN+rVV10": -0.03}}, {"quantity": "reaction energy once the surface has settled", "definition": "The same equation's energy, with the surface after in the lowest form that a separate search found for the ligand on that atom. It was relaxed by DFT, at a cutoff of 570 eV throughout, and no path to it was calculated. This record's doubts don't cover that form.", "eV": {"r²SCAN+rVV10": -0.63, "rev-vdW-DF2": -0.53, "RPBE": -0.34, "HSE06-D3(BJ)": -0.67, "ωB97M-V": -0.67}, "agreement": "The slab's 4 methods with dispersion agree on the sign, and span 0.14 eV, or 22% of r²SCAN+rVV10's value. RPBE, without dispersion, has the same sign as r²SCAN+rVV10."}], "rate_constants": {"about": "log₁₀ of rates in s⁻¹ over one saddle at one site, by harmonic transition-state theory. Each takes its method's energies, and r²SCAN+rVV10's quantum vibrations of the atoms that the zero-point terms cover, with those under 50 cm⁻¹ raised to that. The spread is that of the methods with dispersion. It isn't the whole error, since tunnelling, other paths, anharmonic motion and the other atoms' entropy are left out. None is given where a barrier is too low for the theory, or from a molecule that the method binds by under 3kT. They haven't been checked against measurements, and aren't rates of growth or etching.", "tables": [{"of": "From the gas over saddle 1. It's for a free site and an ideal gas at 1 Torr, and holds while adsorbed molecules mostly desorb again. None is given where they would mostly fill the site.", "rates": [{"celsius": 150, "log10_per_second": {"r²SCAN+rVV10": 0.5, "HSE06-D3(BJ)": 1.3, "rev-vdW-DF2": -1.3, "RPBE": -14.0, "ωB97M-V": 1.0}, "spread_in_decades": 2.6}, {"celsius": 250, "log10_per_second": {"r²SCAN+rVV10": 0.5, "HSE06-D3(BJ)": 1.2, "rev-vdW-DF2": -0.9, "RPBE": -11.2, "ωB97M-V": 1.0}, "spread_in_decades": 2.1}, {"celsius": 350, "log10_per_second": {"r²SCAN+rVV10": 0.6, "HSE06-D3(BJ)": 1.2, "rev-vdW-DF2": -0.6, "RPBE": -9.2, "ωB97M-V": 1.0}, "spread_in_decades": 1.8}]}, {"of": "From the path's start over saddle 1. The molecule can desorb instead, so this doesn't rank gases by how readily they react. Another stretch of the step rises by more than this barrier, so the whole step can be slower.", "rates": [{"celsius": 150, "log10_per_second": {"r²SCAN+rVV10": 4.8, "HSE06-D3(BJ)": 4.5, "rev-vdW-DF2": 4.7, "RPBE": null, "ωB97M-V": 5.0}, "spread_in_decades": 0.5}, {"celsius": 250, "log10_per_second": {"r²SCAN+rVV10": 6.3, "HSE06-D3(BJ)": 6.0, "rev-vdW-DF2": 6.1, "RPBE": null, "ωB97M-V": 6.4}, "spread_in_decades": 0.4}, {"celsius": 350, "log10_per_second": {"r²SCAN+rVV10": 7.2, "HSE06-D3(BJ)": 7.0, "rev-vdW-DF2": 7.1, "RPBE": null, "ωB97M-V": 7.4}, "spread_in_decades": 0.4}]}, {"of": "Backwards from the path's end over saddle 1. The molecule can desorb instead, so this doesn't rank gases by how readily they react.", "rates": [{"celsius": 150, "log10_per_second": {"r²SCAN+rVV10": -3.2, "HSE06-D3(BJ)": -3.6, "rev-vdW-DF2": -2.0, "RPBE": null, "ωB97M-V": -3.6}, "spread_in_decades": 1.6}, {"celsius": 250, "log10_per_second": {"r²SCAN+rVV10": -0.3, "HSE06-D3(BJ)": -0.5, "rev-vdW-DF2": 0.7, "RPBE": null, "ωB97M-V": -0.6}, "spread_in_decades": 1.3}, {"celsius": 350, "log10_per_second": {"r²SCAN+rVV10": 1.8, "HSE06-D3(BJ)": 1.5, "rev-vdW-DF2": 2.6, "RPBE": null, "ωB97M-V": 1.5}, "spread_in_decades": 1.1}]}]}, "notes": ["DFT's first path began with a bond already formed or parted, and the way there raised its top to -0.06 eV from the reactants apart in r²SCAN+rVV10. It then tried the proposed paths that start earlier and whose saddles lay below that. That gave a path whose saddles and end reach -0.06 eV, and whose reaction energy is -0.62 eV. It may have had no saddle, or a higher start. It was less sound or not clearly better, so this record gives the first. The first's reaction energy is -0.57 eV."], "states": {"about": "All of these are r²SCAN+rVV10's, unless a key names another method. An atom's number is its place in the cell, and a bonded neighbour is any atom within about 1.3 times the sum of the covalent radii, which at a saddle can be a mere contact. Energies count from the surface before the step, with any arriving gas far away. An imaginary wavenumber is from DFT's curvature along a direction that the optimiser's model gave, so its size is a lower limit. A slab's gap and edges are those of the whole thin slab at its k-points, surface states and underside included, so they aren't the material's own. Where a molecule has no bound empty level, its LUMO is a state of its box. The dipole is the whole cell's, and is positive where its positive end is on top.", "in_order": [{"state": "the surface before the step", "is": "a minimum", "bonded_neighbours_Å": {"La27": "9 F at 2.37 to 2.97", "F97": "La22 2.37, La5 2.42"}, "bader_charges_e": {"La27": 2.39, "F97": -0.79}, "gap_eV": {"r²SCAN+rVV10": 6.93, "HSE06-D3(BJ)": 9.03}, "band_edges_from_the_vacuum_eV": {"r²SCAN+rVV10": {"highest_filled": -8.97, "lowest_empty": -2.04}, "HSE06-D3(BJ)": {"highest_filled": -10.03, "lowest_empty": -1.0}}, "dipole_e_Å": 0.01}, {"state": "the arriving gas", "is": "a molecule of SiC₂H₆Cl₂", "lengths_Å": {"Si109–Cl111": 2.06}, "bonded_neighbours_Å": {"Si109": "C112 1.85, C116 1.85, Cl110 2.06, Cl111 2.06", "Cl111": "Si109 2.06"}, "bader_charges_e": {"Si109": 2.97, "Cl111": -0.79}, "homo_lumo_gap_eV": {"r²SCAN+rVV10": 7.34, "HSE06-D3(BJ)": 7.61}}, {"state": "the path's start", "is": "a minimum", "energy_eV": -0.68, "lengths_Å": {"Cl111–La27": 3.34, "Si109–F97": 3.12, "Si109–Cl111": 2.08}, "bonded_neighbours_Å": {"La27": "9 F at 2.39 to 3.02, Cl111 3.34", "F97": "La22 2.39, La5 2.41", "Si109": "C112 1.84, C116 1.85, Cl110 2.07, Cl111 2.08", "Cl111": "Si109 2.08, La27 3.34"}, "bader_charges_e": {"La27": 2.39, "F97": -0.8, "Si109": 2.96, "Cl111": -0.78, "sum over the atoms from the gas": 0.05}, "gap_eV": {"r²SCAN+rVV10": 6.16, "HSE06-D3(BJ)": 7.57}, "dipole_e_Å": 0.48, "other_bonds_since_the_reactants": "La22–Cl110 formed"}, {"state": "saddle 1", "is": "a saddle", "energy_eV": -0.06, "lengths_Å": {"Cl111–La27": 4.64, "Si109–F97": 2.18, "Si109–Cl111": 2.16}, "angles_deg": {"Si109–Cl111–La27": 84, "Cl111–Si109–F97": 76}, "imaginary_wavenumber_per_cm": 147, "bonded_neighbours_Å": {"La27": "9 F at 2.38 to 2.89", "F97": "Si109 2.18, La5 2.48, La22 2.49", "Si109": "C112 1.84, C116 1.87, Cl111 2.16, Cl110 2.16, F97 2.18", "Cl111": "Si109 2.16, La5 3.20"}, "bader_charges_e": {"La27": 2.39, "F97": -0.83, "Si109": 2.93, "Cl111": -0.76}, "gap_eV": {"r²SCAN+rVV10": 5.46, "HSE06-D3(BJ)": 6.77}, "dipole_e_Å": 0.07, "other_bonds_since_the_reactants": "La5–Cl111 and La22–Cl110 formed"}, {"state": "intermediate 1", "is": "a minimum", "energy_eV": -0.59, "lengths_Å": {"Cl111–La27": 4.98, "Si109–F97": 1.71, "Si109–Cl111": 2.3}, "other_bonds_since_the_reactants": "La5–Cl111 and La22–Cl110 formed"}, {"state": "saddle 2", "is": "a saddle", "energy_eV": -0.4, "lengths_Å": {"Cl111–La27": 4.05, "Si109–F97": 1.66, "Si109–Cl111": 2.96}, "angles_deg": {"Si109–Cl111–La27": 78, "Cl111–Si109–F97": 67}, "imaginary_wavenumber_per_cm": 35, "bonded_neighbours_Å": {"La27": "8 F at 2.39 to 2.68", "F97": "Si109 1.66, La22 2.51", "Si109": "F97 1.66, C112 1.83, C116 1.84, Cl110 2.10", "Cl111": "La5 2.84"}, "bader_charges_e": {"La27": 2.38, "F97": -0.9, "Si109": 3.03, "Cl111": -0.74}, "gap_eV": {"r²SCAN+rVV10": 4.87, "HSE06-D3(BJ)": 6.53}, "dipole_e_Å": 0.05, "other_bonds_since_the_reactants": "La5–Cl111 and La22–Cl110 formed, and La5–F97, La15–F36 and La27–F84 parted"}, {"state": "the path's end", "is": "a minimum", "energy_eV": -1.37, "lengths_Å": {"Cl111–La27": 3.1, "Si109–F97": 1.62, "Si109–Cl111": 4.63}, "bonded_neighbours_Å": {"La27": "8 F at 2.40 to 2.73, Cl111 3.10", "F97": "Si109 1.62, La22 2.64", "Si109": "F97 1.62, C116 1.84, C112 1.84, Cl110 2.07", "Cl111": "La5 2.93, La22 3.09, La27 3.10"}, "bader_charges_e": {"La27": 2.38, "F97": -0.88, "Si109": 3.07, "Cl111": -0.75}, "gap_eV": {"r²SCAN+rVV10": 5.97, "HSE06-D3(BJ)": 7.47}, "dipole_e_Å": 0.4, "other_bonds_since_the_reactants": "La5–Cl111, La16–Cl110 and La22–Cl111 formed, and La5–F83, La5–F97, La15–F36 and La27–F84 parted"}, {"state": "the surface after the step", "is": "a minimum", "lengths_Å": {"Cl111–La27": 3.12}, "bonded_neighbours_Å": {"La27": "8 F at 2.40 to 2.73, Cl111 3.12", "Cl111": "La5 2.93, La22 3.05, La27 3.12"}, "bader_charges_e": {"La27": 2.38, "Cl111": -0.75}, "gap_eV": {"r²SCAN+rVV10": 5.9, "HSE06-D3(BJ)": 7.66}, "band_edges_from_the_vacuum_eV": {"r²SCAN+rVV10": {"highest_filled": -8.18, "lowest_empty": -2.28}, "HSE06-D3(BJ)": {"highest_filled": -8.84, "lowest_empty": -1.18}}, "dipole_e_Å": -0.15, "other_bonds_since_the_reactants": "La5–Cl111 and La22–Cl111 formed, and La5–F83, La15–F36 and La27–F84 parted"}, {"state": "the leaving gas", "is": "a molecule of SiC₂H₆ClF", "lengths_Å": {"Si109–F97": 1.6}, "bonded_neighbours_Å": {"F97": "Si109 1.60", "Si109": "F97 1.60, C116 1.84, C112 1.84, Cl110 2.06"}, "bader_charges_e": {"F97": -0.87, "Si109": 3.08}, "homo_lumo_gap_eV": {"r²SCAN+rVV10": 7.42, "HSE06-D3(BJ)": 7.71}}]}, "structures": {"about": "Positions in Å of the reacting groups and the atoms that hold them, with the vacuum along +z. The minima and saddles are r²SCAN+rVV10's. The slab is periodic in its plane, so two bonded atoms may be printed a cell apart.", "the path's start": "La5 2.17 5.99 14.43; La16 10.28 5.84 14.45; La22 6.13 6.06 14.49; La27 4.07 2.30 14.51; F97 4.15 5.37 15.65; Si109 4.89 4.76 18.62; Cl110 6.66 5.17 17.61; Cl111 4.02 3.08 17.76; C112 3.78 6.23 18.59; H113 2.79 5.96 18.96; H114 4.20 6.99 19.25; H115 3.69 6.65 17.59; C116 5.40 4.23 20.32; H117 6.09 3.40 20.27; H118 5.88 5.06 20.84; H119 4.52 3.92 20.89", "saddle 1": "La5 2.12 6.02 14.51; La16 10.29 5.83 14.45; La22 6.16 6.06 14.50; La27 4.09 2.25 14.44; F97 4.14 5.62 15.89; Si109 4.16 5.53 18.07; Cl110 6.14 4.89 17.49; Cl111 2.12 5.06 17.56; C112 4.23 7.36 18.34; H113 3.36 7.66 18.92; H114 5.13 7.59 18.91; H115 4.25 7.91 17.41; C116 4.15 4.60 19.69; H117 4.10 3.52 19.52; H118 5.06 4.81 20.25; H119 3.28 4.88 20.28", "saddle 2": "La5 1.97 6.03 14.60; La16 10.37 5.84 14.39; La22 6.25 6.08 14.42; La27 4.18 2.33 14.48; F97 4.57 5.42 16.17; Si109 4.87 5.30 17.80; Cl110 6.90 5.82 17.66; Cl111 2.08 4.62 17.07; C112 4.05 6.64 18.74; H113 3.12 6.31 19.18; H114 4.73 7.01 19.52; H115 3.84 7.47 18.06; C116 4.91 3.55 18.37; H117 5.39 2.91 17.62; H118 5.52 3.49 19.27; H119 3.91 3.16 18.58", "the path's end": "La5 1.96 6.07 14.49; La16 10.38 5.86 14.45; La22 6.16 5.99 14.49; La27 4.21 2.37 14.51; F97 7.05 5.77 16.97; Si109 8.07 5.66 18.21; Cl110 9.81 6.65 17.65; Cl111 3.92 4.88 16.31; C112 7.30 6.64 19.56; H113 6.36 6.17 19.87; H114 7.96 6.70 20.43; H115 7.08 7.65 19.22; C116 8.40 3.89 18.60; H117 9.11 3.46 17.90; H118 8.80 3.80 19.61; H119 7.46 3.33 18.56"}, "notes_on_the_results": {"doubts": ["By saddle 2, La15–F36 parted too. The equation doesn't show that, and the energies include it."]}, "run_times": ["search for a molecule's low forms with the learned potential OrbMol-v2, 2 runs (11 atoms): 19 s each on 8 vCPUs (AMD EPYC).", "search for the step's paths with the learned potential PET-MAD and D3(BJ) (119 atoms): 4,166 s on 16 vCPUs (Intel Xeon).", "r²SCAN+rVV10 relaxation, with the learned potential PET-MAD choosing the steps, 12 runs (108 to 119 atoms): 36 to 292 s each on 16 vCPUs (AMD EPYC, Intel Xeon).", "r²SCAN+rVV10 single point, with a search for lower electronic states, 22 runs (108 to 119 atoms): 63 to 668 s each on 16 vCPUs (AMD EPYC, Intel Xeon).", "r²SCAN+rVV10 relaxation of a molecule in the DFT code, with the learned potential PET-MAD choosing the steps, 4 runs (11 atoms): 19 to 98 s each on 8 vCPUs (AMD EPYC, Intel Xeon).", "r²SCAN+rVV10 single point of a molecule in the DFT code, with a search for lower electronic states, 6 runs (11 atoms): 28 to 104 s each on 8 vCPUs (AMD EPYC, Intel Xeon).", "r²SCAN+rVV10 search for saddles and their ends in the DFT code, with the learned potential PET-MAD choosing the steps, 4 runs (119 atoms): 902 to 1,990 s each on 16 vCPUs (AMD EPYC, AMD EPYC 9755, Intel Xeon).", "rev-vdW-DF2 single point of a molecule in the DFT code, with a search for lower electronic states, 5 runs (11 atoms): 26 to 80 s each on 8 vCPUs (AMD EPYC, Intel Xeon).", "RPBE single point of a molecule in the DFT code, with a search for lower electronic states, 5 runs (11 atoms): 14 to 42 s each on 8 vCPUs (AMD EPYC, Intel Xeon).", "HSE06-D3(BJ) single point of a molecule in the DFT code, with a search for lower electronic states, 5 runs (11 atoms): 33 to 108 s each on 8 vCPUs (AMD EPYC, Intel Xeon).", "ωB97M-V single point of a molecule in the DFT code, with a search for lower electronic states, 3 runs (11 atoms): 112 to 277 s each on 8 vCPUs (AMD EPYC, Intel Xeon).", "rev-vdW-DF2 single point, with a search for lower electronic states, 3 runs (108 atoms): 46 to 99 s each on 16 vCPUs (AMD EPYC).", "RPBE single point, with a search for lower electronic states, 3 runs (108 atoms): 44 to 88 s each on 16 vCPUs (AMD EPYC).", "HSE06-D3(BJ) single point, with a search for lower electronic states, 2 runs (108 atoms): 15 to 19 s each on one H200.", "ωB97M-V single point, with a search for lower electronic states, 3 runs (108 atoms): 28 to 39 s each on one H200.", "rev-vdW-DF2 single points on 5 structures in the DFT code, with a search for lower electronic states, 2 runs (119 atoms): 296 to 694 s each on 16 vCPUs (AMD EPYC, Intel Xeon).", "RPBE single points on 5 structures in the DFT code, with a search for lower electronic states, 2 runs (119 atoms): 532 to 558 s each on 16 vCPUs (Intel Xeon).", "HSE06-D3(BJ) single points on 5 structures in the DFT code, with a search for lower electronic states, 2 runs (119 atoms): 5,043 to 7,250 s each on 16 vCPUs (Intel Xeon).", "ωB97M-V single points on 5 structures in the DFT code, with a search for lower electronic states, 2 runs (119 atoms): 6,192 to 19,257 s each on 16 vCPUs (AMD EPYC, Intel Xeon).", "r²SCAN+rVV10 force constants by finite differences in the DFT code, 11 runs (108 to 119 atoms): 214 to 6,501 s each on 16 vCPUs (AMD EPYC, Intel Xeon).", "r²SCAN+rVV10 force constants by finite differences in the DFT code, 3 runs (11 atoms): 260 to 1,014 s each on 8 vCPUs (AMD EPYC, Intel Xeon).", "search for bound states with the learned potential PET-MAD and D3(BJ) (119 atoms): 397 s on 16 vCPUs (AMD EPYC).", "HSE06-D3(BJ) single point, with a search for lower electronic states (108 atoms): 15 s on one H100.", "search for low forms with the learned potential PET-MAD and D3(BJ) (108 atoms): 1,321 s on 16 vCPUs (AMD EPYC).", "r²SCAN+rVV10 relaxation of a molecule in the DFT code, with the learned potential OrbMol-v2 choosing the steps, 2 runs (11 atoms): 19 to 20 s each on 16 vCPUs (AMD EPYC).", "a run of the DFT code that needed more memory, 2 runs (11 atoms): 52 to 53 s each on 8 vCPUs (AMD EPYC).", "ωB97M-V single point of a molecule in the DFT code, with a search for lower electronic states, 2 runs (11 atoms): 19 to 21 s each on one H200."]}